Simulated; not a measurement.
{"formula": "ScSbSe", "space_group": "P4/nmm", "property": "plasma frequency and Fermi velocity", "method": {"name": "r²SCAN", "program": "The DFT code and BoltzTraP2 26.3.1", "known_error": "In our tests on 28 metals, its plasma frequencies missed the measured ones by 13% in the median and were mostly too high, most of all in the magnets Fe and FeSn, at 1.7 and 2.6 times the measured."}, "notes": ["BoltzTraP2 interpolated the bands from 355 irreducible k-points. The sums over the Fermi surface are at 300 K, without spin–orbit coupling. The plasma frequency is Drude's, unscreened. All electrons are taken to have one mean free path λ, which isn't calculated. Correlations that make electrons heavier are left out."], "values": {"plasma_frequency_eV": 5.07, "rms_fermi_velocity_1e5_m_per_s": 7.58, "resistivity_times_mean_free_path_1e-16_ohm_m2": 15.4, "lowest_plasma_frequency_eV": 1.32, "highest_plasma_frequency_eV": 6.14, "resistivity_times_mean_free_path_along_best_axis_1e-16_ohm_m2": 10.6, "resistivity_times_mean_free_path_along_worst_axis_1e-16_ohm_m2": 168}, "structure": {"origin_choice": 2, "cell": {"a": 3.855, "c": 9.831}, "sites": [["Sc", "2c", 0.25, 0.25, 0.1325], ["Sb", "2c", 0.25, 0.25, 0.4415], ["Se", "2c", 0.25, 0.25, 0.8557]], "relaxed_in": "r²SCAN", "starting_structure": "a calculated one from the Alexandria database"}, "ground_state": {"method": "r²SCAN", "program": "dft", "energy_above_hull_meV_per_atom": 103, "magnetic_order": "none"}, "notes_on_the_results": {"notes": ["The plasma frequency is 6.14 eV in the ab plane and 1.32 along c, with a root mean square of 5.07. On their own k-mesh, these sums have 0.42 states per eV and atom at the Fermi level.", "The resistivity times λ is 10.6 × 10⁻¹⁶ Ω m² in the ab plane and 168 along c, with a harmonic mean of 15.4."]}, "run_times": {"this_property": ["r²SCAN single point with band energies, 2 runs (6 atoms, 294 k-points): 15 s (bands at 147 k-points) and 20 s (bands at 60 k-points) on 4 vCPUs (AMD EPYC).", "r²SCAN single point with band energies, 3 runs (6 atoms, 294 k-points): from 10 s (bands at 355 k-points) to 12 s (bands at 320 k-points) on 16 vCPUs (AMD EPYC), summing to 33 s.", "BoltzTraP2, band interpolation and Boltzmann transport, 3 runs (6 atoms, 5 bands): from 5 s (60 irreducible k-points) to 5 s (355 irreducible k-points) on 4 vCPUs (AMD EPYC), summing to 15 s.", "Together these used 12 vCPU-minutes."]}}